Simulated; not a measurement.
{"material": "amorphous Ta₇₆Ti₁₄Si₁₀ oxide", "nominal_atomic_percent": {"O": 70.41, "Si": 2.96, "Ta": 22.49, "Ti": 4.14}, "how_its_cells_were_made": "The learned potential PET-MAD-S 1.6 cooled 6 melts of about 98 atoms (starting temperature 4300 to 4400 K) at 94 to 97 K/ps, with its pressure corrected to DFT's, to 45% of their starting temperature, and then to 300 K in a few ps. VASP, in r²SCAN+rVV10 without spin, then relaxed each glass's atoms and volume at 0 K. Springs kept the hot anions from pairing. So fast a quench leaves more disorder than a real glass has, and the composition may really crystallise or unmix.", "cell": "Number 4 of 6. One cell's values scatter about the glass's.", "atoms_in_the_cell": {"O": 69, "Si": 3, "Ta": 22, "Ti": 4}, "structure": {"method": "A learned potential's quench, last relaxed in r²SCAN+rVV10 by our DFT code.", "cubic_cell_side_angstrom": 10.955, "positions_angstrom": {"O": [[9.41, 7.42, 3.73], [1.74, 2.74, 6.23], [5.94, 10.29, 5.0], [2.41, 4.03, 8.58], [6.56, 2.41, 6.75], [6.42, 0.19, 7.85], [7.56, 7.44, 10.73], [9.43, 1.36, 7.69], [2.83, 5.54, 2.36], [6.1, 5.78, 9.21], [2.83, 8.17, 1.54], [1.47, 1.01, 10.93], [8.3, 4.22, 8.22], [5.29, 3.79, 2.09], [1.58, 5.79, 6.18], [10.76, 7.83, 6.22], [4.35, 3.13, 7.03], [0.97, 0.69, 2.71], [10.7, 2.86, 1.25], [8.41, 10.88, 5.99], [7.41, 9.93, 9.88], [10.11, 4.79, 10.38], [9.04, 5.66, 5.71], [6.77, 6.87, 3.65], [5.17, 0.53, 9.95], [7.26, 2.05, 9.35], [3.58, 6.3, 7.85], [2.86, 0.1, 5.19], [0.22, 8.5, 1.92], [6.16, 1.2, 1.7], [2.29, 4.02, 0.27], [0.17, 5.94, 8.33], [10.43, 3.62, 6.77], [5.45, 2.2, 4.47], [9.18, 9.66, 8.07], [4.14, 10.18, 7.75], [4.36, 8.06, 9.29], [7.04, 4.24, 4.21], [6.18, 5.37, 6.64], [10.17, 7.82, 10.1], [7.78, 4.36, 0.12], [0.59, 2.37, 9.05], [8.28, 3.08, 1.98], [2.27, 8.47, 5.64], [2.77, 2.72, 3.17], [2.05, 8.6, 8.16], [2.06, 6.77, 10.12], [9.89, 4.7, 3.19], [3.94, 4.66, 5.2], [10.14, 9.83, 4.51], [3.65, 0.12, 2.36], [9.61, 0.77, 10.39], [5.29, 7.1, 1.18], [8.29, 5.93, 1.84], [4.86, 9.58, 0.42], [4.88, 8.74, 3.07], [5.21, 3.32, 9.5], [3.35, 1.57, 8.73], [5.04, 7.69, 5.96], [0.26, 5.93, 1.2], [8.61, 6.87, 8.02], [1.1, 6.96, 3.98], [7.83, 8.84, 2.2], [0.98, 0.12, 7.12], [3.77, 2.14, 0.52], [9.62, 10.8, 1.83], [7.75, 8.38, 5.59], [6.53, 8.35, 8.18], [7.79, 1.43, 4.01]], "Si": [[4.42, 8.41, 1.53], [1.2, 7.25, 5.58], [2.86, 7.43, 8.89]], "Ta": [[10.91, 1.05, 1.08], [9.65, 5.22, 7.4], [9.68, 9.15, 2.79], [2.66, 4.27, 6.75], [9.52, 4.44, 1.23], [5.58, 3.86, 5.56], [5.25, 1.84, 8.36], [8.4, 0.54, 9.05], [6.98, 4.12, 9.52], [9.31, 9.16, 6.12], [6.75, 2.62, 2.85], [2.5, 9.99, 6.77], [5.45, 9.72, 9.18], [8.5, 8.19, 9.31], [2.34, 2.56, 9.98], [8.53, 5.78, 3.91], [5.47, 6.76, 7.72], [1.5, 6.96, 2.18], [6.0, 8.39, 4.57], [6.9, 0.85, 5.53], [0.23, 1.95, 7.34], [3.42, 3.82, 1.84]], "Ti": [[4.7, 0.58, 0.91], [7.09, 7.3, 1.53], [2.56, 0.88, 3.52], [0.24, 6.28, 10.12]]}}, "density": {"method": "The volume that VASP's r²SCAN+rVV10 gave after the learned potential's quench.", "known_error": "It was 4% from the measured density (root mean square) in 45 oxide glasses and dense films.", "g_per_cm3": 6.77}, "thermal_conductivity": {"method": "Calculated by the harmonic theory of Allen and Feldman, in r²SCAN+rVV10 without spin, by our plane-wave PAW DFT code. That relaxed the cell's atoms again at its volume, to 0.003 eV/Å, and found its force constants by perturbation theory, at 500 eV and Γ. They were interpolated to 4×4×4 wavevectors, with the long-ranged forces of the Born charges. A mode's diffusivity sums its couplings to the others by the heat flux, and we gave that sum's delta function a Gaussian's standard deviation of 1.2 meV, which is four spacings of the lower half of the modes. The modes have Bose–Einstein statistics, and the structure is frozen at every temperature. Anharmonicity, the long free paths of sound waves, any electrons' heat and a film's interfaces are left out.", "known_error": "It usually reads low, and it failed its check on films. For about 55 bulk oxide glasses at room temperature, it gave a median 0.8 of the measured value, and 0.65 to 1.1 for eight in ten. About a quarter of those were measured as diffusivities, which we multiplied by our own heat capacities. For 19 oxide and nitride films the median was 0.8 too, but that range was 0.5 to 1.6, and it predicted the changes between one laboratory's films no better than assuming none. In–Zn and In–Ga–Zn oxides read 0.45 to 0.75, and no oxide of Hf or Zr could be checked. Other temperatures are nearly unchecked, and the cold values can be much lower still, as Si₃N₄'s was at 100 K.", "cautions": ["Some of these results are doubtful; see the notes after them."], "at_300_k_w_per_m_k": 0.68, "along_x_y_and_z_at_300_k_w_per_m_k": [0.648, 0.7, 0.691], "by_temperature_w_per_m_k": {"100 K": 0.347, "150 K": 0.469, "200 K": 0.559, "250 K": 0.627, "300 K": 0.68, "400 K": 0.751, "500 K": 0.794, "600 K": 0.822}, "notes_on_the_results": {"cautions": ["In this cell, some interpolated modes away from Γ are imaginary, and are left out."]}}, "dielectric_response": {"method": "Perturbation theory in r²SCAN+rVV10 by our DFT code, on a shifted 2×2×2 mesh, with the ions' part from the harmonic modes at Γ. One soft mode can dominate that part in a cell.", "known_error": "These weren't themselves checked against measurements. In 356 oxide cells both constants were a median 2% above those of a method in VASP, whose static constant erred by about 25% against measured oxides. That one was 1.6 to 1.8 times too high for five of nine films with much La or Zr, and only 0.4 to 0.6 of the four highest measured constants, those of Nb₂O₅, SrTa₂O₆, LaLuO₃ and a bismuth borate.", "electronic_dielectric_constant": 4.23, "static_dielectric_constant": 16.8, "mean_born_charges_e": {"O": -2.41, "Si": 4.3, "Ta": 6.11, "Ti": 4.79}}, "run_times": ["r²SCAN+rVV10 relaxation, perturbation theory with a field and Allen–Feldman sums in our DFT code (98 atoms): 588 s on 16 vCPUs (AMD EPYC)."]}